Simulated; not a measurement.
{"formula": "K3ZnF5", "space_group": "I4/mcm", "property": "refractive index and optical absorption", "method": {"name": "r²SCAN by independent particles, moved to HSE06's gap, without excitons, local fields, phonons or spin–orbit coupling", "program": "dft", "known_error": "In our tests on 54 crystals with direct gaps over 1.2 eV, it missed the refractive index measured below the gap by 3% on average, while Abbe numbers were about a quarter too high, and absorption near the edge was often only half the measured."}, "notes": ["The onsets rest on HSE06's gap, which is too narrow in such halides, and leave out excitons, which lower a real edge and so take back part of that error. In our tests on five, that gap lay from 1.5 eV under the measured edge of absorption to 0.3 above it.", "The remaining notes are on the crystal's structure and ground state.", "The gap of a halide in r²SCAN is typically 25 to 35% too narrow, by our tests."], "structure": {"cell": {"a": 7.058, "c": 11.988}, "sites": [["K", "4a", 0, 0, 0.25], ["K", "8h", 0.1706, 0.6706, 0], ["Zn", "4b", 0, 0.5, 0.25], ["F", "4c", 0, 0, 0], ["F", "16l", 0.1471, 0.6471, 0.3485]], "relaxed_in": "r²SCAN", "starting_structure": "a calculated one from the Alexandria database"}, "values": {"refractive_index_at_long_wavelengths": 1.42, "electronic_permittivity": 2.01, "refractive_index_at_589_nm": 1.42, "refractive_index_at_589_nm_by_polarisation": {"across c": 1.42, "along c": 1.43}, "birefringence_at_long_wavelengths": 0.004, "birefringence_at_589_nm": 0.005, "abbe_number": 92, "onset_of_direct_absorption_at_1_per_μm_eV": 6.69, "onset_above_band_gap_eV": 0.16, "onset_of_direct_absorption_at_10_per_μm_eV": 8.21, "direct_absorption_at_589_nm_per_μm": 0, "efficiency_of_an_ideal_solar_cell_0.5_μm_thick_by_direct_absorption_percent": 0.0}, "ground_state": {"method": "r²SCAN", "program": "dft", "energy_above_hull_meV_per_atom": 63, "magnetic_order": "none"}, "notes_on_the_results": {"notes": ["Every transition is moved up by 1.43 eV, which makes the least direct gap 6.53 eV, as in HSE06. That is also its band gap.", "The transition across r²SCAN's least direct gap, at Γ, is weak: its Kane energy 2|p|²/m is 0.40 eV, as a mean over polarisations (0.60 across c and 0.00 along c). That is summed over the 2 transitions within about 0.03 eV of the lowest. The first transition at that point whose mean Kane energy is 1 eV or more lies 1.00 eV higher.", "The polarisations' onsets lie close together: their spread, from where one reaches 1 per μm to where all do, is 0.03 eV.", "Up to 14 eV, the mean ε₂, smoothed by 0.1 eV, has peaks of 0.58 at 9.1 eV and 2.3 at 12.7 eV."]}, "run_times": {"this_property": ["HSE06 single point with band energies (18 atoms, 16 k-points, bands at 2 k-points): 20 s on 16 vCPUs (Intel Xeon).", "r²SCAN single point with independent-particle optics (18 atoms, 75 k-points, 135 bands, k·p interpolation between the k-points): 65 s on 4 vCPUs (Intel Xeon).", "r²SCAN single point with independent-particle optics (18 atoms, 75 k-points, 1 k-point for the optics, 38 empty bands): 14 s on 4 vCPUs (Intel Xeon).", "Together these used 11 vCPU-minutes."]}}